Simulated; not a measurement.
{"formula": "CsRb2PaO4", "space_group": "C2/m", "property": "band gap under pressure", "method": {"name": "r²SCAN, from cells of slightly less and more volume with the shape and atoms relaxed, at 0 K", "program": "dft", "known_error": "In our tests of r²SCAN on nine mostly stiff crystals without moments, the gap's dE/d ln V was on average 1.0 eV from the measured one and its dE/dP 7 meV per GPa, though a soft crystal's error per GPa can be many times that."}, "notes": ["The slopes leave out spin–orbit coupling, which can change them.", "The remaining notes are on the crystal's structure and ground state.", "Few compounds of Pa have been made, so a missing competing phase is likelier than usual.", "Where empty 5f levels set the gap, that in r²SCAN can be far narrower than a hybrid functional's, and we haven't tested it against measurement.", "With spin–orbit coupling a gap in r²SCAN is usually too narrow, so it needn't be nearer the real one than the gap without."], "caution": "Some of these results are doubtful; see the notes after them.", "values": {"gap_slope_with_pressure_meV_per_GPa": null, "gap_slope_with_log_volume_eV": null, "least_direct_gap_slope_with_log_volume_eV": null, "hydrostatic_bulk_modulus_GPa": 30.1}, "structure": {"cell": {"a": 12.967, "b": 3.673, "c": 7.296, "beta": 101.66}, "sites": [["Cs", "2a", 0, 0, 0], ["Rb", "4i", 0.2541, 0, 0.7364], ["Pa", "2d", 0, 0.5, 0.5], ["O", "4i", 0.0902, 0, 0.4178], ["O", "4i", 0.4009, 0, 0.2423]], "relaxed_in": "r²SCAN", "starting_structure": "a calculated one from the Alexandria database"}, "ground_state": {"method": "r²SCAN", "program": "dft", "energy_above_hull_meV_per_atom": 3, "band_gap_eV": 3.34, "band_gap_with_spin_orbit_eV": 3.2, "magnetic_order": "none"}, "notes_on_the_results": {"notes": ["With 2% less and more volume (steps of 0.02 in ln V), and the shape and atoms relaxed, the pressure changes by +0.65 and −0.55 GPa, which is a bulk modulus of 30.1 GPa. Each 1% of volume changes a by 0.31%, b by 0.12% and c by 0.41%, and the angles too.", "The r²SCAN gap changes by +61 meV when squeezed and by −193 meV when stretched. Those make no single slope. The squeezed side alone gives a dE/d ln V of −3.05 eV and the stretched side −9.65, and neither counts as a result.", "The least direct gap changes by +97 meV when squeezed and by −193 meV when stretched. Those make no single slope. The squeezed side alone gives a dE/d ln V of −4.85 eV and the stretched side −9.67, and neither counts as a result."]}, "run_times": {"this_property": ["r²SCAN relaxation in a fixed cell, 9 runs (8 atoms, 240 k-points): from 7 s (2 steps) to 18 s (6 steps) on 16 vCPUs, summing to 1.9 min.", "r²SCAN single point with band energies, 3 runs (8 atoms, 60 k-points): from 13 s (bands at 64 k-points) to 19 s (bands at 63 k-points) on 4 vCPUs (Intel Xeon), summing to 45 s.", "Together these used 34 vCPU-minutes."]}}